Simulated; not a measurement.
{"formula": "CsHg(NO3)Cl2", "space_group": "P6_3/mmc", "property": "orbital make-up of the electronic states", "method": {"name": "r²SCAN, with Löwdin's projections of the states", "program": "our DFT code", "known_error": "In our tests on 61 crystals, our DFT code and VASP agreed within 0.05 eV on a centre and 1 point on a share nine times in ten, but another choice of orbitals often changes a share by 10 to 60% of itself, and typically moves a centre by 0.1 eV, or by 0.3 for an early metal's d and 0.7 for a metal's p."}, "notes": ["Our DFT code projects the states on free atoms' orbitals, made orthogonal by Löwdin's method, and our own script averages over energy, so counts and shares are approximate.", "A shell's centre is the mean energy of the middle 80% of its filled states, over all its element's atoms, and its marks are the means around their 10% and 90% points. Its count includes its share of the bonds, so a formally empty shell has one too.", "What a shell has below the lowest energy that is counted, as in the 2s bands of N, O and F, is left out, so its count can be short.", "Energies are from the valence-band top, and states are counted down to −12 eV, or −17 for Cs 5p and Hg 5d. A shell may have gaps between its marks, so its centre is a mean and needn't be a level. Weight in a distant band can pull a mark far out, and the centre too.", "The shares of the highest filled and the lowest empty state are means over any states that are degenerate with them. Those within 0.3 eV can differ, since a flatter band nearby can outweigh that state.", "The empty d shell of Cs isn't projected on, so the other atoms' shares take in part of that weight.", "These states are calculated without spin–orbit coupling, which would split Cs 5p and Hg 5d.", "The remaining notes are on the crystal's structure and ground state.", "The gap in r²SCAN is typically 20 to 30% too narrow, by our tests."], "caution": "Some of these results are doubtful; see the notes after them.", "structure": {"cell": {"a": 5.934, "c": 11.501}, "sites": [["Cs", "2a", 0, 0, 0], ["Hg", "2c", "1/3", "2/3", 0.25], ["N", "2d", "1/3", "2/3", 0.75], ["Cl", "4f", "1/3", "2/3", 0.0494], ["O", "6h", 0.7889, 0.5778, 0.25]], "relaxed_in": "r²SCAN", "starting_structure": "a calculated one from the Open Quantum Materials Database"}, "values": {"filled_shells": {"Cs 5p": {"electrons_per_atom": 6.0, "centre_eV": -6.24, "lower_mark_eV": -6.5, "upper_mark_eV": -5.8}, "Hg 5d": {"electrons_per_atom": 9.9, "centre_eV": -5.5, "lower_mark_eV": -6.5, "upper_mark_eV": -4.0}, "N 2p": {"electrons_per_atom": 1.8, "centre_eV": -7.55, "lower_mark_eV": -7.7, "upper_mark_eV": -7.0}, "Cl 3p": {"electrons_per_atom": 5.6, "centre_eV": -1.89, "lower_mark_eV": -4.4, "upper_mark_eV": -0.9}, "O 2p": {"electrons_per_atom": 4.5, "centre_eV": -2.89, "lower_mark_eV": -7.9, "upper_mark_eV": -0.2}}, "shares_within_0.3_eV_of_the_valence_band_top_percent": {"O 2p": 98, "Cl 3p": 1, "Hg 5d": 1, "the rest": 1}, "shares_within_0.3_eV_of_the_conduction_band_bottom_percent": {"Cl 3p": 31, "Hg 5d": 5, "O 2p": 2, "N 2p": 1, "the rest": 61}, "shares_of_the_highest_filled_state_percent": {"O 2p": 100}, "shares_of_the_lowest_empty_state_percent": {"Cl 3p": 30, "Hg 5d": 5, "the rest": 65}}, "ground_state": {"method": "r²SCAN", "program": "our DFT code", "energy_above_hull_meV_per_atom": 0, "magnetic_order": "none"}, "notes_on_the_results": {"notes": ["The highest energy at which Cs 5p holds most of the states is −5.94 eV, and the next band begins 0.15 eV above that.", "The rest of the states lies in shells that aren't named, such as most elements' outer s, or in no orbital, as between the atoms. At the conduction-band bottom it is so large that the named shells are a poor description. Most metals' empty p shells aren't projected on, so their neighbours' counts and shares take in part of that weight."]}, "run_times": {"this_property": ["Our DFT code, r²SCAN single point with density of states (16 atoms, 75 k-points, 605-point k-mesh for the density of states): 15 s on 16 vCPUs (AMD EPYC)."]}}